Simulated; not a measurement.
{"formula": "SrCO3", "space_group": "Pnma", "property": "point defect", "of": {"defect": "Sr vacancy"}, "method": {"name": "r²SCAN supercell at one k-point, searched from several starting structures in PBEsol, corrected for its size, and set against HSE06's band edges", "program": "VASP 6.6.1, with our DFT code for the band edges and the permittivity, and pydefect 0.10.1 for the correction", "known_error": "This sort of defect wasn't checked systematically, but donors' levels deeper than 0.1 eV were 0.4 eV from measured ones on average, and anion vacancies' 0.6 eV, and localised holes were up to 0.8 eV too deep; formation energies were 0.5 eV off for Schottky and Frenkel pairs, nearly all in halides, and a like calculation of neutral oxygen vacancies was 0.8 eV off."}, "notes": ["Charges from +2 to −2 were calculated, in a supercell of 80 atoms whose images lie 10.3 Å apart. There, at one mean-value k-point, away from Γ, VASP relaxed 39 defect structures with PBEsol, and then, with r²SCAN, the best at each charge that the defect held. A relaxation stops, often at its first step in the second functional, once it is predicted to gain under 4 meV more in the first or 8 meV in the second, and that gain is counted. One that runs out of steps may have up to 50 meV left. The size correction (after Kumagai and Oba) uses a static permittivity of 6.3 to 7.9 by axis.", "The remaining notes are on the crystal's structure and ground state.", "The gap in r²SCAN is typically 20 to 30% too narrow, by our tests."], "caution": "Some of these results are doubtful; see the notes after them.", "structure": {"cell": {"a": 5.987, "b": 5.114, "c": 8.434}, "sites": [["Sr", "4c", 0.2434, 0.25, 0.0837], ["C", "4c", 0.087, 0.25, 0.7416], ["O", "4c", 0.0963, 0.25, 0.5894], ["O", "8d", 0.0876, 0.0321, 0.8183]], "relaxed_in": "r²SCAN", "starting_structure": "a measured one from the Crystallography Open Database"}, "values": {"host_band_gap_eV": 6.44, "stable_charges": [0, -1, -2], "further_charges_may_be_stable": true, "transition_levels": [{"charges": "0/-1", "above_valence_band_eV": null, "below_conduction_band_eV": null}, {"charges": "-1/-2", "above_valence_band_eV": 2.36, "below_conduction_band_eV": 4.08, "kind": "hole localised at the defect"}], "formation_energy_with_fermi_level_at_valence_band_top_eV": {"0": null, "-1": 4.38, "-2": 6.74}, "formation_energy_with_fermi_level_in_mid_gap_eV": 0.29, "growth_for_these_energies": {"favours_the_defect": "most", "chemical_potentials_from_elements_at_0_K_eV": {"Sr": -7.12}, "in_equilibrium_with": ["O₂ gas at 1000 K and 1 bar", "solid CO₂ from the Materials Project"]}, "opposite_growth": {"chemical_potentials_from_elements_at_0_K_eV": {"Sr": -2.77}, "in_equilibrium_with": ["elemental C", "solid SrO from the Materials Project"], "adds_to_formation_energy_eV": 4.36}, "unpaired_electrons": {"-1": 1, "-2": 0}, "capture_of_a_carrier": {"charge_before": -1, "captures": "electron", "zero_phonon_line_eV": 4.08, "relaxation_energy_eV": 1.36, "mean_phonon_energy_meV": 77, "huang_rhys_factor": 17.7, "classical_barrier_to_nonradiative_capture_eV": 1.36, "emission_peak_if_radiative_eV": 2.72, "emission_width_at_300_K_eV": 0.8}}, "ground_state": {"method": "r²SCAN", "program": "our DFT code", "energy_above_hull_meV_per_atom": 0, "magnetic_order": "none"}, "notes_on_the_results": {"notes": ["Aligned by the mean electrostatic potential, HSE06's valence-band top lies 0.89 eV below r²SCAN's, and its conduction-band bottom 0.46 eV above r²SCAN's, whose gap is 5.09 eV with the supercell's settings. Unless it is said below, a deep level stays put while those edges move, so its depth changes by that edge's shift.", "The level (0/−1) isn't given: a further hole may well be held like the one before it, but this method can't show how deeply. At the level (−1/−2) the hole is localised on and around one O (one with 1 C and 2 Sr neighbours). Its energy is taken from the orbital that it empties, in the distorted cell with that orbital filled, since r²SCAN would spread it out, and moves with the valence-band top from r²SCAN to HSE06. It isn't known whether the defect can turn positive.", "At a charge of −2, its 9 nearest O (at first 2.57 to 2.73 Å away) move about 0.2 Å outwards, and its 3 nearest C (at first 3.05 Å away) move about 0.15 Å outwards. At a charge of −1 the defect has the localised hole. 51% of its orbital is on one O, with 46% in all on two more O nearby. The first O's bond to C, of 1.28 Å, hardly changes, and its 2 bonds to Sr, of 2.47 to 2.54 Å, lengthen by between 0.19 and 0.31 Å. The O moves 0.27 Å relative to those neighbours.", "At a charge of 0 it or the atoms near it can rearrange, but the best such structure that was found misses being stable by 0.29 eV where it comes nearest: one O atom nearby moves 2.1 Å towards the site, and then has 1 C at 1.26 Å, while one other O atom moves 2.0 Å towards the site, and two O have formed a bond of 1.50 Å.", "At a charge of −1 the defect can capture an electron from the conduction-band bottom, which frees 4.08 eV. The atoms then move, by 3.7 amu^½ Å in mass-weighted distance, and give 1.36 eV to phonons, so the emission peaks at 2.72 eV. Of that relaxation, 0.50 eV is the correction for the cell's size, mostly for the ions' polarisation beyond it. The motion and its forces are only those within the cell. By the forces that set off that motion, the phonons' mean energy is 77 meV, and so the Huang–Rhys factor is 18. That makes the band 0.76 eV wide at half its height in the cold, and 0.80 eV at 300 K. The two states' parabolas cross 1.4 eV up, which is the classical barrier to capture without light. Any error in HSE06's gap passes into these energies. Stiff modes rule the phonons' mean energy, so the Huang–Rhys factor is a lower bound. The electron is taken from its band's edge, though by this method it first traps itself in this crystal, by 1.21 eV, which would lower the zero-phonon line by as much. In our tests in GaN, this method's emission peaks were 0.15 to 0.9 eV too low.", "At a charge of +2, +1 and 0 at least one starting structure didn't settle, or rearranged the whole cell, and is left out. At a charge of 0 or above, the vacancy's holes can bond the anions around it in many ways. So further starting structures brought those anions together, or moved one towards the empty site. The most promising new structures, if any, were also relaxed in r²SCAN, and count where it finds them clearly lower. A still lower one isn't ruled out.", "These further numbers aren't settled. A state at a charge of +1 isn't counted, since this method can't put a further, loosely held hole on the same footing as the trapped first one. If it is counted, then by r²SCAN's own states, at +2, +1, 0, −1 and −2, without the trapped one, (+1/0) lies 0.02 eV above the valence-band top, (0/−2) lies 1.16 eV above the valence-band top and the metastable (0/−1) lies 1.44 eV above the valence-band top. A carrier in a wide orbital is counted from its band edge there, and moves with it from r²SCAN to HSE06. The energy of so spread a hole depends on the cell. At its one k-point, the perfect crystal's highest filled level lies 0.03 eV below the valence-band top.", "By this method a hole also traps itself in the perfect crystal, by 0.79 eV, so no more than the rest of its depth binds it to the defect.", "These numbers aren't settled, and are only for information. With the Fermi level at the valence-band top, the formation energy came out at 4.13 eV or less at a charge of 0. A bound isn't a run's energy, but that of the next charge with a weakly bound carrier added.", "O₂ is taken as no richer than at 1000 K and 1 bar, and all else is at 0 K. With the Fermi level less than 3.07 eV below the conduction-band bottom its energy is below zero, so it would form until it had pushed the Fermi level back.", "The size correction reaches 1.5 eV, so the energy at a charge of −2 is less sure. Only the nearest neighbours are listed, so longer bonds may be left out. HSE06 often makes so wide a gap too narrow, by a few tenths of an eV or, in the widest, by over 2 eV, so levels may lie further from one edge or both than is given, and one just inside the true gap may be missed. The edges' error also passes into the formation energies of charged states, and of those with a shallow or localised carrier."]}, "run_times": {"this_property": ["Our DFT code, r²SCAN single point (20 atoms, 36 k-points): 4 s on 4 vCPUs (AMD EPYC).", "Our DFT code, HSE06 single point with band energies (20 atoms, 24 k-points, bands at 1 k-point): 35 s on 16 vCPUs (Intel Xeon).", "Our DFT code, r²SCAN single point with band energies (20 atoms, 90 k-points, bands at 4 k-points): 10 s on 4 vCPUs (AMD EPYC).", "Our DFT code, r²SCAN DFPT Γ-point phonons, permittivity and Born charges with their ground state (20 atoms, 36 k-points, further k-points of its own for the field's response): 32 s on 16 vCPUs (AMD EPYC).", "pydefect, finite-size charge corrections, 32 runs: 2 to 3 s each on 4 vCPUs, summing to 65 s.", "Its runs, timed or not, include those on the perfect crystal, and any on an element, but not those behind its hull of competing phases."]}}